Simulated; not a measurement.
{"step": "CH3C(CH3)NH* → CH3C(CH3)N* + H*", "face": "hexagonal MoSi₂(10-11)", "about": "Part of a network of reactions for the thermal atomic layer deposition of MoSi2 on itself. The slab was cut from the crystal at rev-vdW-DF2's lattice (a = 4.612, c = 6.600 Å), and is 6.8 Å thick, with its lowest 45% of atoms held and Si outermost. In rev-vdW-DF2 it had the lowest surface energy, by only 0.7%, of 24 endings of 6 low-index faces that aren't polar, each in its smallest cell, at chemical potentials midway between those of the film's equilibria with its two neighbouring solids. In rev-vdW-DF2's tests of this slab with Cl, CO and an adatom, a finer k-mesh than the energies' moved an energy of adsorption by up to 0.02 eV (1.5%), a wider cell (where the site was the same) by 0.02 eV (1.3%), and more held layers by 0.03 eV (2.0%), where the percentages are of those energies' mean size. The solid MoSi2 of a cycle's reactions is the usual form, against which this one's static energy is +0.028 eV an atom in rev-vdW-DF2. The film is taken to be this form of the crystal, though it may grow in another, or be amorphous.", "method": "Plane-wave PAW DFT in our DFT code. rev-vdW-DF2 made the structures and vibrations, from starts that learned potentials proposed, and r²SCAN+rVV10, optB88-vdW and RPBE are single points on those structures. optB88-vdW is close kin to rev-vdW-DF2, so their agreement shows little, and RPBE has no dispersion, so it binds large fragments too weakly. A star marks what is adsorbed. Each fragment is alone in its cell on a clean face, where a film that grows is crowded and rough. Energies are electronic, with no zero-point energy unless they say so. The slab is Mo18Si42, with its lowest 27 atoms held, in a cell of 1.07 nm² by 25 Å, with a dipole correction. Its k-mesh is 2×2 shifted for structures and 3×3 for energies, which are extrapolated from a Gaussian smearing of 0.2 eV. Each energy had a search for lower electronic states. rev-vdW-DF2's also tested for a magnet, and the other methods have spin only where it found one. Wavenumbers are with the slab held still, so by the reduced mass the stretch of a bond to one of its atoms is too low, by up to about half where that atom is much the lighter. Reactants and products are each at their lowest found, and apart, from runs that aren't among those timed here. Free molecules and solids were relaxed in rev-vdW-DF2 too, in cells and meshes of their own, and each method has one cutoff for them and the slab. Atoms count as bonded within 1.22 times the sum of their covalent radii plus 0.1 Å, and hollows of different stacking aren't told apart.", "search": "The learned potential PET-MAD began 18 scans and 40 guesses with the bonds half made, and refined the lowest, which it also tried at 24 other places. Another learned potential climbed from 32 copies of the lowest tops. DFT tried 3 of the lowest paths, and a lower one may exist. Moves between sites and conformers are taken to be faster than the step. One calculator jumped between all these structures, which is the likely cause of any warning on its trajectory's energy.", "known_errors": ["Against 15 barriers of small molecules on Ru, Rh, Ir and NiAl, derived from measurements (three are those of functionals that match molecular beams, one of them RPBE), the mean absolute error was 0.41 eV (46% of the mean size) in rev-vdW-DF2, 0.50 (55%) in r²SCAN+rVV10, 0.35 (39%) in optB88-vdW and 0.16 (18%) in RPBE. On average rev-vdW-DF2 put the 7 from the gas 0.56 eV (77%) too low, the 5 splittings on the surface 0.29 eV (31%) too low and the 3 recombinations 0.28 eV (22%) too high. In rev-vdW-DF2, 29 differences between them of over 0.2 eV (0.87 on average) were 58% off, and 86% had the right sign. So rev-vdW-DF2 missed our pass mark (0.2 eV and 25%, with differences under 50% off and 85% right in sign). RPBE met it. Trends between faces are barely tested. No measured case had a halogen, a precursor or a large ligand, or was on Mo or a silicide.", "A random 162 steps were searched again on PET-MAD alone, about three times as hard and from another seed. In rev-vdW-DF2 its top was over 0.1 eV lower (about 14% of a typical barrier) in 24, and that much higher in 11. Only 10 of the lower ones were converged saddles that lead to the products, and those were at most 0.5 eV lower.", "As a test of the program alone, VASP made r²SCAN+rVV10 single points on the same structures for 1099 steps of smaller fragments without spin. Its barriers differed from our DFT code's by a mean 0.004 eV (0.6% of their mean size), and by at most 0.03."], "outcome": "The top is a saddle that was converged on DFT's forces, with a negative curvature along its mode. DFT relaxations from its two sides gave the structures before and after it. Those could stop at 0.05 eV/Å, so either may be a shelf and no true minimum.", "top_above_the_reactants_eV": {"rev-vdW-DF2": 1.13, "r²SCAN+rVV10": 1.17, "optB88-vdW": 1.16, "RPBE": 0.97, "range": "0.20 eV, 18% of their mean size (0.04 eV without RPBE)"}, "top_above_the_free_molecule_eV": {"rev-vdW-DF2": -0.81, "r²SCAN+rVV10": -0.95, "optB88-vdW": -0.78, "RPBE": 0.28, "range": "1.23 eV, 174% of their mean size (0.17 eV without RPBE)", "signs": "differ, but only by RPBE's"}, "reaction_energy_eV": {"rev-vdW-DF2": -0.15, "r²SCAN+rVV10": -0.2, "optB88-vdW": -0.19, "RPBE": -0.32, "range": "0.17 eV, 79% of their mean size (0.05 eV without RPBE)", "signs": "agree"}, "rates": {"about": "By transition-state theory, at kT/h over the highest in free energy of the top and the two sides, with no tunnelling, diffusion or count of equivalent paths. Where two fragments meet, a constant is per site, and is to be multiplied by both coverages. The adsorbate's atoms vibrate harmonically on a rigid slab, with imaginary modes and those under 50 cm⁻¹ raised to that, which understates the entropy of what is loosely bound.", "°C": [200, 300, 400], "forward": {"rev-vdW-DF2_zero_point_change_to_the_top_eV": -0.21, "rev-vdW-DF2_prefactor_over_the_top_at_300_°C_per_s": "3.1e+14", "log10_rate_constant_per_s": {"rev-vdW-DF2": [4.6, 6.4, 7.7], "r²SCAN+rVV10": [4.1, 6.0, 7.4], "optB88-vdW": [4.1, 6.1, 7.4], "RPBE": [6.2, 7.8, 8.9], "range": [2.1, 1.8, 1.5], "range_without_RPBE": [0.5, 0.4, 0.3]}}, "backward": {"rev-vdW-DF2_zero_point_change_to_the_top_eV": -0.05, "rev-vdW-DF2_prefactor_over_the_top_at_300_°C_per_s": "1.5e+13", "log10_rate_constant_per_s": {"rev-vdW-DF2": [0.1, 2.5, 4.1], "r²SCAN+rVV10": [-0.9, 1.6, 3.3], "optB88-vdW": [-0.7, 1.8, 3.5], "RPBE": [0.0, 2.3, 4.0], "range": [1.0, 0.9, 0.8], "range_without_RPBE": [1.0, 0.9, 0.8]}}, "from_the_gas": {"about": "Of an ideal gas that is trapped at every collision, and then either leaves or takes this step, on 15 sites a nm².", "collisions_per_site_and_s_at_10_Pa": [11000.0, 9700.0, 9000.0], "log10_chance_per_collision": {"rev-vdW-DF2": [0.0, 0.0, 0.0], "r²SCAN+rVV10": [0.0, 0.0, 0.0], "optB88-vdW": [0.0, 0.0, 0.0], "RPBE": [-6.3, -5.8, -5.5], "range": [6.3, 5.8, 5.5], "range_without_RPBE": [0.0, 0.0, 0.0]}}}, "in_rev-vdW-DF2": {"apart": {"CH3C(CH3)NH*": "C to 1 Si; N to 1 Mo and 1 Si", "CH3C(CH3)N*": "N to 1 Mo and 1 Si", "H*": "H to 1 Mo and 1 Si"}, "along_the_path": {"before": {"eV_against_the_top_on_the_structures_mesh": -0.3, "parting_N10–H11_Å": 1.04, "bonded": "N to 1 Si"}, "top": {"eV_against_the_top_on_the_structures_mesh": 0.0, "parting_N10–H11_Å": 1.32, "bonded": "N to 1 Mo and 1 Si; H to 1 Mo"}, "after": {"eV_against_the_top_on_the_structures_mesh": -0.73, "parting_N10–H11_Å": 2.25, "bonded": "N to 1 Mo and 1 Si; H to 1 Mo and 1 Si"}}, "at_the_top": {"bonds_to_the_slab_Å": {"N10–Si(s)": [1.86], "N10–Mo(s)": [2.32], "H11–Mo(s)": [1.87]}, "own_bonds_Å": {"C1–C5": 1.5, "C5–C6": 1.49, "C5–N10": 1.31, "N10–H11": 1.32}, "bader_charge_e": -0.54, "bader_charges_e": {"C1": 0.01, "C5": 0.59, "C6": -0.0, "N10": -1.45}, "work_function_eV": {"clean": 5.07, "with_it": 3.93}, "d_band_centre_of_the_bonded_atoms_when_clean_eV": -0.1, "largest_move_of_a_slab_atom_Å": 0.57, "wavenumbers_cm-1": "1009i 56 63 89 129 160 225 282 291 460 482 589 713 839 869 955 1037 1050 1232 1332 1344 1394 1397 1408 1423 1499 1547 2879 2909 2965 2971 3014 3031", "structure_Å": "C1 0.00 0.00 2.78; H2 0.47 -1.00 2.66; H3 -1.06 -0.10 2.50; H4 0.07 0.27 3.85; C5 0.73 0.99 1.93; C6 2.04 1.50 2.44; H7 2.06 1.48 3.54; H8 2.25 2.51 2.06; H9 2.85 0.84 2.07; N10 0.26 1.34 0.76; H11 0.43 2.62 0.47; Mo(s) 1.25 2.20 -1.16; Si(s) -1.37 0.73 0.08"}}, "notes": ["No barrier was sought between the gas and its adsorbed state."], "run_times": ["a search for a fragment's poses with the learned potential PET-MAD (71 atoms): 524 s on 16 vCPUs (AMD EPYC).", "a search for a step's saddles with the learned potential PET-MAD (71 atoms): 484 s on 16 vCPUs (AMD EPYC).", "rev-vdW-DF2 search for a saddle and its ends in our DFT code, with the learned potential PET-MAD choosing the steps, 2 runs (71 atoms): 303 to 396 s each on 16 vCPUs (AMD EPYC).", "rev-vdW-DF2 relaxation of a slab in our DFT code (60 atoms): 35 s on 16 vCPUs (Intel Xeon).", "rev-vdW-DF2 single point on a slab in our DFT code, with a search for lower electronic states, 3 runs (60 to 71 atoms): 21 to 160 s each on 16 vCPUs (AMD EPYC, Intel Xeon).", "r²SCAN+rVV10 single point on a slab in our DFT code, with a search for lower electronic states, 2 runs (60 to 71 atoms): 94 to 264 s each on 16 vCPUs (Intel Xeon).", "optB88-vdW single point on a slab in our DFT code, with a search for lower electronic states, 2 runs (60 to 71 atoms): 38 to 42 s each on 16 vCPUs (Intel Xeon).", "RPBE single point on a slab in our DFT code, with a search for lower electronic states, 2 runs (60 to 71 atoms): 28 to 33 s each on 16 vCPUs (AMD EPYC, Intel Xeon).", "searches for saddles and their ends with a learned potential, and not DFT (71 atoms): 28 s on one shared H100.", "rev-vdW-DF2 force constants of an adsorbate by finite differences in our DFT code, 2 runs (71 atoms): 228 to 334 s each on 16 vCPUs (AMD EPYC)."]}